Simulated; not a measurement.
{"formula": "La3MoO6", "space_group": "R-3", "property": "Raman spectrum", "method": {"name": "harmonic modes at Γ, from force constants by displacements in r²SCAN+U", "program": "The DFT code, with our own scripts for the modes and their symmetries", "known_error": "In our tests on 11 magnets with a gap, ten of them with a U, half of 62 measured Raman lines were met within 1.2%, and nine in ten within 3.8%."}, "notes": ["Only a few kinds of bond are examined in naming a mode's motion, so it may also stretch others.", "At third order the DFT code takes a magnet only in a GGA without a U, whose gap is usually far too narrow, and the response may then be several times too large.", "The magnetic order has less symmetry than the atoms, and the modes are averaged over its domains, so any splitting that it causes is left out.", "Scattering by magnons is left out.", "The remaining notes are on the crystal's structure and ground state.", "The gap in r²SCAN+U may be too narrow, but a U on Mo or W can also open a gap in a crystal that is really a metal.", "r²SCAN+U can choose the wrong magnetic order, or give one to a crystal that really has none."], "caution": "The crystal's structure or ground state is in some doubt; see the notes after the results.", "values": {"lines_allowed_by_symmetry": 18, "strongest_line_cm-1": null, "strongest_line_percent_of_area": null, "strongest_line_efficiency_1e-9_per_cm_per_sr": null, "total_efficiency_1e-9_per_cm_per_sr": null, "lines": [{"frequency_cm-1": 96, "symmetry": "Ag", "kinetic_energy_and_motion": "La 96%"}, {"frequency_cm-1": 117, "symmetry": "Eg", "kinetic_energy_and_motion": "La 96%"}, {"frequency_cm-1": 124, "symmetry": "Ag", "kinetic_energy_and_motion": "La 98%"}, {"frequency_cm-1": 146, "symmetry": "Eg", "kinetic_energy_and_motion": "La 94%"}, {"frequency_cm-1": 185, "symmetry": "Ag", "kinetic_energy_and_motion": "La 94%"}, {"frequency_cm-1": 205, "symmetry": "Eg", "kinetic_energy_and_motion": "La 82%, O 18%"}, {"frequency_cm-1": 220, "symmetry": "Eg", "kinetic_energy_and_motion": "O 78%, La 22%"}, {"frequency_cm-1": 250, "symmetry": "Ag", "kinetic_energy_and_motion": "O 97%"}, {"frequency_cm-1": 287, "symmetry": "Eg", "kinetic_energy_and_motion": "O 98%"}, {"frequency_cm-1": 297, "symmetry": "Ag", "kinetic_energy_and_motion": "O 96%"}, {"frequency_cm-1": 314, "symmetry": "Ag", "kinetic_energy_and_motion": "O 97%"}, {"frequency_cm-1": 317, "symmetry": "Ag", "kinetic_energy_and_motion": "O 100%"}, {"frequency_cm-1": 326, "symmetry": "Eg", "kinetic_energy_and_motion": "O 98%"}, {"frequency_cm-1": 379, "symmetry": "Eg", "kinetic_energy_and_motion": "O 99%"}, {"frequency_cm-1": 437, "symmetry": "Eg", "kinetic_energy_and_motion": "O 100%; stretches Mo–O"}, {"frequency_cm-1": 517, "symmetry": "Eg", "kinetic_energy_and_motion": "O 99%; stretches Mo–O"}, {"frequency_cm-1": 545, "symmetry": "Ag", "kinetic_energy_and_motion": "O 99%; stretches Mo–O"}, {"frequency_cm-1": 565, "symmetry": "Ag", "kinetic_energy_and_motion": "O 99%; stretches Mo–O"}], "optical_modes_by_where_symmetry_allows_them": {"Raman": "9Ag + 9Eg", "infrared": "10Au + 10Eu"}}, "structure": {"cell": {"a": 10.1, "c": 11.221}, "sites": [["La", "18f", 0.0417, 0.2668, 0.2], ["Mo", "3a", 0, 0, 0], ["Mo", "3b", 0, 0, 0.5], ["O", "18f", 0.0279, 0.1851, 0.888], ["O", "18f", 0.0325, 0.2049, 0.405]], "relaxed_in": "r²SCAN+U (U = 2.7 eV on Mo)", "starting_structure": "a calculated one from the Alexandria database"}, "ground_state": {"method": "r²SCAN+U", "program": "dft", "energy_above_hull_meV_per_atom": 45, "magnetic_order": "antiferromagnetic", "kind_of_order_is_decided_in_this_method": false}, "notes_on_the_results": {"notes": ["The run for the Raman lines' strengths gave no result.", "A separate calculation of its harmonic spectrum, by frozen waves, found no imaginary mode at its own wavevectors.", "The remaining notes are on the crystal's structure and ground state.", "The magnetic order is undecided, since the lowest states are too close to rank with confidence."]}, "run_times": {"this_property": ["r²SCAN+U finite-difference Γ-point phonons with their ground state (40 atoms, 24 k-points, spin-polarised): 2.2 h on 16 vCPUs (AMD EPYC).", "PBEsol single point (40 atoms, 18 k-points, spin-polarised): 14 s on 16 vCPUs (AMD EPYC).", "PBEsol DFPT Raman tensors and χ⁽²⁾ with their ground state, stopped by an error (40 atoms, 36 k-points, spin-polarised): 23 min on 16 vCPUs (AMD EPYC).", "Together these used 41 vCPU-hours."]}}